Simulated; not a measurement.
{"material": "amorphous Hf₀.₉Al₀.₁O₁.₉₅ on InAlAs₂", "family": "amorphous insulators on silicon, germanium and other cubic channels", "design": {"channel": "InAlAs2", "host": "Hf", "guest": "Al", "share": 0.1, "nitrogen": 0}, "what": "one periodic stack of amorphous Hf₀.₉Al₀.₁O₁.₉₅ and InAlAs₂(001), with two interfaces", "formula": "Al28Hf40In24As40O98", "method": "A stack is periodic, with two abrupt interfaces on InAlAs₂(001), and has no native oxide, interlayer, hydrogen or fixed charge. Both of the channel's faces end in Al and In. The insulator has just enough extra anions to take the electrons of the faces' cut bonds. The channel is an unstrained, ordered cell of eight atoms, and not a random alloy. The insulator was melted and quenched between the faces by the learned potential PET-MAD, with every mass set to 25 u, under restraints that keep the channel whole, its back bonds free of anions, the anions apart and the film unpolarised. Then r²SCAN relaxed it for up to about eight steps at one k-point, with the channel's inner planes held, and lined up the two sides by the potentials at their atoms. The insulator's edges are medians over 6 cells of the glass alone, which PET-MAD quenched and r²SCAN relaxed. They are from PBE0 with 1/ε∞ of exact exchange, in one snapshot of PET-MAD's zero-point and 300 K vibrations. The channel's edges are HSE06's at r²SCAN's lattice, with the valence edge raised as spin–orbit coupling raises r²SCAN's. The code is our DFT code, but for the channel's lattice and spin–orbit shift and the glass's ε∞, which are VASP's.", "check_against_measurements": {"summary": "This method failed its check, against internal photoemission from one group on 12 channels and photoemission from seven groups on silicon. Between channels, a change in the insulator's conduction edge over the channel's valence edge was 0.68 eV off (root mean square), where 0.5 was allowed and predicting no change gives 0.70. A change of insulator was 0.69 eV off for electrons, against 0.64, and 0.87 for holes, against 0.92. Without silica, both were about twice as far off as predicting no change. Against internal photoemission, the conduction edges of insulators other than silica lay 0.5 eV too low on silicon, on average, and 0.5 eV too high on germanium. Barriers for holes were 0.7 eV too high on average, and Al₂O₃'s and HfO₂'s on silicon 0.9 to 2.3 eV too high. Nine of the alloy channels weren't compared, SiGe among them. The channel's gap, which the barrier for electrons subtracts, is unchecked, as are the density, the permittivity and the bonds.", "properties": {}}, "caveats": ["The potential feels no long-range field, and it sets where the ions near the interface end up, and so the interface's dipole. Melting eight pairs again in r²SCAN moved their mean barriers by up to 0.7 eV, and the standard errors leave that out.", "A stack has a gap if r²SCAN gives it over 0.3 eV at its one k-point. The others are averaged in, and the mean is unsound if they are the majority.", "By our own rule, a cell is partly crystallised if its cations' strongest Bragg peak is over half a perfect crystal's. Glassy ones have 0.15 to 0.4 of it, and some lie between.", "The hybrid's gaps of these glasses can miss those of real films by about 2 eV either way. Silica's is 9.9 eV against a measured 8.9 (Afanas'ev and Stesmans, 2000)."], "this_stack": {"electron_barrier_ev": 1.998, "hole_barrier_ev": 2.707, "r2scan_gap_at_one_k_point_ev": 1.675}, "mean_of_all_stacks": {"electron_barrier_ev": 1.857, "hole_barrier_ev": 2.849, "percent_with_a_gap": 100.0}, "partly_crystallised": false, "strongest_bragg_peak_of_the_cations": 0.277, "mean_atom_of_the_channel_faces": {"bonds_to_insulator_anions": 2.25, "bonds_to_insulator_cations": 0.125, "bonds_along_the_face": 0.0, "share_with_under_four_bonds": 0.125}, "largest_force_left_ev_angstrom": 0.053, "quench_ps": 13.8, "structure_from_learned_potential": {"lattice_angstrom": [[11.771, 0.0, 0.0], [0.0, 11.771, 0.0], [0.0, 0.0, 30.497]], "sites_fractional": [["Al", 0.0248, 0.0381, 0.4708], ["In", 0.2797, 0.2911, 0.4736], ["Al", 0.9746, 0.4958, 0.4965], ["In", 0.2909, 0.7802, 0.4818], ["Al", 0.5009, 0.0176, 0.4929], ["In", 0.7316, 0.2377, 0.4715], ["Al", 0.4923, 0.503, 0.4885], ["In", 0.7234, 0.6802, 0.4855], ["As", 0.11, 0.3913, 0.4361], ["As", 0.3912, 0.1288, 0.4357], ["As", 0.1196, 0.8755, 0.4381], ["As", 0.3918, 0.6279, 0.4341], ["As", 0.6084, 0.3879, 0.4335], ["As", 0.8819, 0.1279, 0.427], ["As", 0.6131, 0.864, 0.4437], ["As", 0.894, 0.6201, 0.4342], ["Al", 0.0079, 0.2597, 0.3854], ["In", 0.253, 0.0048, 0.3866], ["Al", 0.9995, 0.7511, 0.3867], ["In", 0.2511, 0.5047, 0.3864], ["Al", 0.5017, 0.253, 0.3858], ["In", 0.7393, 0.9839, 0.3878], ["Al", 0.5059, 0.7539, 0.3877], ["In", 0.7541, 0.5032, 0.3853], ["As", 0.1142, 0.125, 0.3377], ["As", 0.3858, 0.375, 0.3377], ["As", 0.1142, 0.625, 0.3377], ["As", 0.3858, 0.875, 0.3377], ["As", 0.6142, 0.125, 0.3377], ["As", 0.8858, 0.375, 0.3377], ["As", 0.6142, 0.625, 0.3377], ["As", 0.8858, 0.875, 0.3377], ["Al", 0.0, 0.0, 0.2895], ["In", 0.25, 0.25, 0.2895], ["Al", 0.0, 0.5, 0.2895], ["In", 0.25, 0.75, 0.2895], ["Al", 0.5, 0.0, 0.2895], ["In", 0.75, 0.25, 0.2895], ["Al", 0.5, 0.5, 0.2895], ["In", 0.75, 0.75, 0.2895], ["As", 0.1142, 0.375, 0.2412], ["As", 0.3858, 0.125, 0.2412], ["As", 0.1142, 0.875, 0.2412], ["As", 0.3858, 0.625, 0.2412], ["As", 0.6142, 0.375, 0.2412], ["As", 0.8858, 0.125, 0.2412], ["As", 0.6142, 0.875, 0.2412], ["As", 0.8858, 0.625, 0.2412], ["Al", 0.0, 0.25, 0.193], ["In", 0.25, 0.0, 0.193], ["Al", 0.0, 0.75, 0.193], ["In", 0.25, 0.5, 0.193], ["Al", 0.5, 0.25, 0.193], ["In", 0.75, 0.0, 0.193], ["Al", 0.5, 0.75, 0.193], ["In", 0.75, 0.5, 0.193], ["As", 0.1142, 0.125, 0.1447], ["As", 0.3858, 0.375, 0.1447], ["As", 0.1142, 0.625, 0.1447], ["As", 0.3858, 0.875, 0.1447], ["As", 0.6142, 0.125, 0.1447], ["As", 0.8858, 0.375, 0.1447], ["As", 0.6142, 0.625, 0.1447], ["As", 0.8858, 0.875, 0.1447], ["Al", 0.0083, 0.9895, 0.0994], ["In", 0.2489, 0.2511, 0.0966], ["Al", 0.9977, 0.5094, 0.0953], ["In", 0.2539, 0.7497, 0.092], ["Al", 0.5001, 0.9959, 0.0943], ["In", 0.7449, 0.2531, 0.0978], ["Al", 0.5005, 0.5008, 0.096], ["In", 0.7542, 0.7456, 0.0924], ["As", 0.1138, 0.3829, 0.05], ["As", 0.3829, 0.1243, 0.0472], ["As", 0.1189, 0.887, 0.0432], ["As", 0.4033, 0.6273, 0.0428], ["As", 0.6099, 0.3732, 0.0467], ["As", 0.8894, 0.1177, 0.0604], ["As", 0.6093, 0.8669, 0.0425], ["As", 0.904, 0.6371, 0.0404], ["Al", 0.9906, 0.2452, 0.0119], ["In", 0.2276, 0.0417, 0.9936], ["Al", 0.0025, 0.8163, 0.9811], ["In", 0.2655, 0.4891, 0.0031], ["Al", 0.4745, 0.2648, 0.9991], ["In", 0.763, 0.9996, 0.0106], ["Al", 0.5419, 0.7175, 0.9852], ["In", 0.7715, 0.4826, 0.007], ["Hf", 0.5449, 0.0461, 0.7115], ["Hf", 0.6937, 0.3341, 0.8389], ["O", 0.8323, 0.7745, 0.9013], ["O", 0.6703, 0.1312, 0.7389], ["Hf", 0.2682, 0.7481, 0.9274], ["Hf", 0.8061, 0.5066, 0.6676], ["O", 0.0773, 0.404, 0.7623], ["O", 0.6463, 0.9756, 0.6673], ["O", 0.6752, 0.947, 0.8841], ["Hf", 0.0612, 0.5302, 0.7152], ["O", 0.6082, 0.6833, 0.8834], ["O", 0.6354, 0.4748, 0.628], ["O", 0.5999, 0.1741, 0.8379], ["O", 0.4064, 0.6148, 0.722], ["O", 0.8613, 0.3296, 0.8593], ["O", 0.4973, 0.0402, 0.5544], ["Hf", 0.972, 0.3104, 0.8079], ["Hf", 0.6189, 0.1604, 0.5648], ["O", 0.1256, 0.2347, 0.6856], ["O", 0.2731, 0.7011, 0.5407], ["O", 0.8545, 0.4657, 0.5997], ["O", 0.0318, 0.256, 0.5955], ["O", 0.68, 0.1898, 0.6282], ["Hf", 0.7558, 0.6106, 0.9096], ["Hf", 0.8005, 0.2282, 0.7288], ["O", 0.2523, 0.6749, 0.6401], ["Hf", 0.2965, 0.0118, 0.8865], ["Hf", 0.5092, 0.553, 0.859], ["O", 0.2183, 0.2809, 0.5386], ["O", 0.8824, 0.1274, 0.6825], ["O", 0.9377, 0.9303, 0.857], ["O", 0.1089, 0.8193, 0.8235], ["O", 0.3589, 0.9027, 0.6125], ["Hf", 0.7925, 0.6918, 0.7454], ["Hf", 0.1128, 0.3492, 0.6368], ["O", 0.4499, 0.7654, 0.9431], ["O", 0.8627, 0.3045, 0.9935], ["O", 0.454, 0.405, 0.6915], ["O", 0.4654, 0.1752, 0.6823], ["O", 0.722, 0.0704, 0.9487], ["O", 0.124, 0.0293, 0.8906], ["Hf", 0.1694, 0.6363, 0.5808], ["Hf", 0.0714, 0.0127, 0.828], ["O", 0.7214, 0.6724, 0.5967], ["Hf", 0.8407, 0.2918, 0.9275], ["O", 0.1283, 0.6258, 0.7778], ["O", 0.4545, 0.8879, 0.7171], ["O", 0.7046, 0.6104, 0.6996], ["O", 0.0621, 0.1189, 0.5133], ["Al", 0.1557, 0.487, 0.7999], ["O", 0.7273, 0.0204, 0.5761], ["O", 0.2901, 0.2912, 0.6335], ["Hf", 0.4286, 0.4638, 0.7593], ["Hf", 0.088, 0.4923, 0.9049], ["O", 0.7991, 0.3245, 0.7833], ["O", 0.2031, 0.5774, 0.9481], ["O", 0.9597, 0.1868, 0.7571], ["Hf", 0.9792, 0.8018, 0.6577], ["O", 0.3026, 0.5113, 0.8024], ["O", 0.0721, 0.7809, 0.9322], ["O", 0.5577, 0.8057, 0.5715], ["O", 0.8348, 0.879, 0.6273], ["Hf", 0.0529, 0.0864, 0.7092], ["O", 0.5025, 0.8288, 0.822], ["O", 0.218, 0.464, 0.6897], ["O", 0.4413, 0.0685, 0.7674], ["O", 0.269, 0.9133, 0.9471], ["O", 0.829, 0.5209, 0.52], ["Hf", 0.4973, 0.7488, 0.7642], ["Hf", 0.3573, 0.5451, 0.6627], ["O", 0.2663, 0.1441, 0.9322], ["O", 0.2393, 0.0943, 0.7218], ["O", 0.2946, 0.8354, 0.8719], ["O", 0.5148, 0.5907, 0.7948], ["Hf", 0.9844, 0.7444, 0.8693], ["O", 0.8245, 0.7679, 0.5351], ["O", 0.4992, 0.2014, 0.9472], ["Hf", 0.3047, 0.2426, 0.6988], ["O", 0.9133, 0.7198, 0.8006], ["O", 0.0368, 0.5801, 0.5389], ["O", 0.0362, 0.7391, 0.5972], ["O", 0.065, 0.9637, 0.7607], ["O", 0.6811, 0.4961, 0.8603], ["O", 0.6645, 0.6461, 0.967], ["O", 0.1396, 0.6425, 0.8709], ["Hf", 0.094, 0.1955, 0.9134], ["O", 0.2036, 0.3479, 0.9048], ["O", 0.7827, 0.461, 0.9398], ["O", 0.4723, 0.6836, 0.6442], ["Hf", 0.6005, 0.1132, 0.9049], ["Hf", 0.7242, 0.8421, 0.5783], ["Al", 0.0686, 0.2475, 0.5408], ["Hf", 0.3505, 0.8099, 0.6634], ["O", 0.0844, 0.164, 0.9794], ["O", 0.4604, 0.4025, 0.8808], ["O", 0.4212, 0.501, 0.6011], ["O", 0.3986, 0.9035, 0.5088], ["O", 0.9647, 0.3525, 0.5204], ["O", 0.7387, 0.2799, 0.5405], ["O", 0.3488, 0.3019, 0.7597], ["O", 0.7322, 0.347, 0.6888], ["Hf", 0.3004, 0.9561, 0.7558], ["Hf", 0.3441, 0.3608, 0.5758], ["O", 0.8934, 0.5464, 0.7297], ["O", 0.5761, 0.5858, 0.5242], ["O", 0.9357, 0.5858, 0.8944], ["O", 0.3664, 0.1817, 0.8591], ["O", 0.6577, 0.7812, 0.7593], ["Hf", 0.8918, 0.6303, 0.5777], ["Hf", 0.536, 0.8404, 0.883], ["O", 0.0556, 0.1861, 0.8391], ["O", 0.8894, 0.9092, 0.97], ["O", 0.6851, 0.2674, 0.9014], ["O", 0.9181, 0.1335, 0.9135], ["Hf", 0.7776, 0.0438, 0.6413], ["Al", 0.8364, 0.3887, 0.5515], ["Hf", 0.0391, 0.7817, 0.7621], ["O", 0.2368, 0.8718, 0.7038], ["O", 0.6144, 0.1225, 0.4969], ["Hf", 0.4541, 0.2086, 0.8054], ["O", 0.1992, 0.4676, 0.5948], ["O", 0.0049, 0.35, 0.9272], ["O", 0.2453, 0.0101, 0.8178], ["O", 0.3719, 0.3594, 0.9772], ["Hf", 0.8368, 0.9622, 0.9095], ["O", 0.0729, 0.7014, 0.7018], ["O", 0.9899, 0.4369, 0.6674], ["Hf", 0.2562, 0.7024, 0.8272], ["Hf", 0.5795, 0.3268, 0.6511], ["O", 0.8952, 0.6454, 0.6448], ["O", 0.3684, 0.6422, 0.8748], ["Hf", 0.5623, 0.6147, 0.5947], ["O", 0.5433, 0.3628, 0.7943], ["Al", 0.4414, 0.9028, 0.5658], ["O", 0.4674, 0.9977, 0.8985], ["O", 0.0333, 0.9609, 0.667], ["O", 0.0738, 0.4333, 0.8423], ["Hf", 0.3615, 0.2949, 0.9136], ["O", 0.3213, 0.7902, 0.7778], ["O", 0.8941, 0.808, 0.7197], ["O", 0.5033, 0.2809, 0.5898], ["O", 0.3965, 0.4046, 0.511]]}, "structure_after_r2scan": {"lattice_angstrom": [[11.771, 0.0, 0.0], [0.0, 11.771, 0.0], [0.0, 0.0, 30.497]], "sites_fractional": [["Al", 0.021, 0.0376, 0.4718], ["In", 0.2758, 0.2907, 0.4743], ["Al", 0.9701, 0.4954, 0.497], ["In", 0.2883, 0.78, 0.4819], ["Al", 0.4969, 0.0178, 0.4938], ["In", 0.7289, 0.236, 0.4723], ["Al", 0.4895, 0.502, 0.4889], ["In", 0.7203, 0.679, 0.4857], ["As", 0.1068, 0.3902, 0.4363], ["As", 0.3889, 0.1298, 0.4364], ["As", 0.1165, 0.8747, 0.4388], ["As", 0.3897, 0.6277, 0.4346], ["As", 0.6074, 0.3873, 0.4341], ["As", 0.8797, 0.1284, 0.4274], ["As", 0.6117, 0.8629, 0.4442], ["As", 0.8919, 0.6218, 0.4347], ["Al", 0.0062, 0.2581, 0.3853], ["In", 0.2517, 0.0037, 0.3873], ["Al", 0.9989, 0.7512, 0.3865], ["In", 0.2497, 0.5035, 0.3866], ["Al", 0.5008, 0.2523, 0.386], ["In", 0.7387, 0.983, 0.3882], ["Al", 0.5048, 0.7529, 0.3877], ["In", 0.7538, 0.5028, 0.3856], ["As", 0.1142, 0.125, 0.3377], ["As", 0.3858, 0.375, 0.3377], ["As", 0.1142, 0.625, 0.3377], ["As", 0.3858, 0.875, 0.3377], ["As", 0.6142, 0.125, 0.3377], ["As", 0.8858, 0.375, 0.3377], ["As", 0.6142, 0.625, 0.3377], ["As", 0.8858, 0.875, 0.3377], ["Al", 0.0, 0.0, 0.2895], ["In", 0.25, 0.25, 0.2895], ["Al", 0.0, 0.5, 0.2895], ["In", 0.25, 0.75, 0.2895], ["Al", 0.5, 0.0, 0.2895], ["In", 0.75, 0.25, 0.2895], ["Al", 0.5, 0.5, 0.2895], ["In", 0.75, 0.75, 0.2895], ["As", 0.1142, 0.375, 0.2412], ["As", 0.3858, 0.125, 0.2412], ["As", 0.1142, 0.875, 0.2412], ["As", 0.3858, 0.625, 0.2412], ["As", 0.6142, 0.375, 0.2412], ["As", 0.8858, 0.125, 0.2412], ["As", 0.6142, 0.875, 0.2412], ["As", 0.8858, 0.625, 0.2412], ["Al", 0.0, 0.25, 0.193], ["In", 0.25, 0.0, 0.193], ["Al", 0.0, 0.75, 0.193], ["In", 0.25, 0.5, 0.193], ["Al", 0.5, 0.25, 0.193], ["In", 0.75, 0.0, 0.193], ["Al", 0.5, 0.75, 0.193], ["In", 0.75, 0.5, 0.193], ["As", 0.1142, 0.125, 0.1447], ["As", 0.3858, 0.375, 0.1447], ["As", 0.1142, 0.625, 0.1447], ["As", 0.3858, 0.875, 0.1447], ["As", 0.6142, 0.125, 0.1447], ["As", 0.8858, 0.375, 0.1447], ["As", 0.6142, 0.625, 0.1447], ["As", 0.8858, 0.875, 0.1447], ["Al", 0.0084, 0.9886, 0.0992], ["In", 0.2505, 0.249, 0.0966], ["Al", 0.9985, 0.508, 0.0949], ["In", 0.2531, 0.7496, 0.0922], ["Al", 0.5, 0.9947, 0.0943], ["In", 0.7448, 0.2533, 0.0979], ["Al", 0.5006, 0.4986, 0.0958], ["In", 0.7536, 0.7465, 0.0923], ["As", 0.1118, 0.3777, 0.0503], ["As", 0.3808, 0.1194, 0.0472], ["As", 0.1148, 0.881, 0.0433], ["As", 0.4002, 0.6246, 0.0437], ["As", 0.6074, 0.3687, 0.0465], ["As", 0.8867, 0.1154, 0.0612], ["As", 0.6051, 0.8629, 0.0424], ["As", 0.902, 0.6363, 0.0399], ["Al", 0.9864, 0.2408, 0.0123], ["In", 0.2236, 0.0351, 0.9938], ["Al", 0.993, 0.8049, 0.983], ["In", 0.2637, 0.4843, 0.0038], ["Al", 0.4715, 0.2588, 0.9992], ["In", 0.7602, 0.9967, 0.0117], ["Al", 0.5354, 0.7093, 0.9857], ["In", 0.7623, 0.4861, 0.0066], ["Hf", 0.5403, 0.042, 0.7121], ["Hf", 0.6881, 0.3266, 0.8395], ["O", 0.8271, 0.7671, 0.9033], ["O", 0.6621, 0.1321, 0.7398], ["Hf", 0.2598, 0.7412, 0.9271], ["Hf", 0.7969, 0.5069, 0.6677], ["O", 0.0661, 0.4021, 0.7624], ["O", 0.6443, 0.9732, 0.6687], ["O", 0.6661, 0.9353, 0.8862], ["Hf", 0.0518, 0.529, 0.7156], ["O", 0.6015, 0.6755, 0.8846], ["O", 0.6282, 0.4744, 0.6289], ["O", 0.593, 0.1674, 0.838], ["O", 0.3986, 0.6092, 0.7217], ["O", 0.8552, 0.321, 0.86], ["O", 0.4921, 0.0401, 0.5551], ["Hf", 0.9651, 0.3055, 0.8086], ["Hf", 0.6148, 0.1595, 0.5656], ["O", 0.1204, 0.2311, 0.6852], ["O", 0.2681, 0.7035, 0.5417], ["O", 0.8465, 0.4655, 0.6003], ["O", 0.0268, 0.2562, 0.596], ["O", 0.6736, 0.1867, 0.6294], ["Hf", 0.7499, 0.6028, 0.9091], ["Hf", 0.7931, 0.2272, 0.729], ["O", 0.2449, 0.6738, 0.6406], ["Hf", 0.2907, 0.0056, 0.8864], ["Hf", 0.5047, 0.5462, 0.858], ["O", 0.2128, 0.2822, 0.5393], ["O", 0.8754, 0.1275, 0.683], ["O", 0.9329, 0.9238, 0.8596], ["O", 0.1022, 0.8144, 0.8244], ["O", 0.3517, 0.9036, 0.6126], ["Hf", 0.7838, 0.691, 0.746], ["Hf", 0.1073, 0.3487, 0.6374], ["O", 0.4415, 0.7551, 0.9441], ["O", 0.8589, 0.3, 0.994], ["O", 0.4469, 0.4001, 0.6916], ["O", 0.4575, 0.1676, 0.6829], ["O", 0.7165, 0.064, 0.9494], ["O", 0.1189, 0.0244, 0.8911], ["Hf", 0.1637, 0.6362, 0.5808], ["Hf", 0.0641, 0.0078, 0.8289], ["O", 0.7153, 0.6723, 0.5975], ["Hf", 0.8352, 0.284, 0.9284], ["O", 0.1194, 0.6218, 0.7792], ["O", 0.4482, 0.8839, 0.7167], ["O", 0.6959, 0.6118, 0.6995], ["O", 0.0571, 0.119, 0.5141], ["Al", 0.148, 0.4819, 0.7995], ["O", 0.7225, 0.0192, 0.5766], ["O", 0.2858, 0.2923, 0.6343], ["Hf", 0.4214, 0.459, 0.7589], ["Hf", 0.0841, 0.4854, 0.9053], ["O", 0.7929, 0.3215, 0.7839], ["O", 0.1996, 0.5721, 0.9491], ["O", 0.9528, 0.1843, 0.7576], ["Hf", 0.9726, 0.8002, 0.6581], ["O", 0.2949, 0.507, 0.8018], ["O", 0.0647, 0.7742, 0.934], ["O", 0.5506, 0.8056, 0.5726], ["O", 0.8291, 0.8759, 0.6274], ["Hf", 0.0458, 0.0853, 0.7102], ["O", 0.4975, 0.8197, 0.8215], ["O", 0.2091, 0.4641, 0.6907], ["O", 0.4368, 0.0625, 0.7684], ["O", 0.2624, 0.9058, 0.9471], ["O", 0.825, 0.5215, 0.5208], ["Hf", 0.4909, 0.743, 0.7631], ["Hf", 0.3486, 0.5424, 0.6624], ["O", 0.2621, 0.1374, 0.9329], ["O", 0.2303, 0.0917, 0.7241], ["O", 0.2933, 0.8298, 0.8719], ["O", 0.5095, 0.5854, 0.7937], ["Hf", 0.9794, 0.7387, 0.8703], ["O", 0.8194, 0.7667, 0.5357], ["O", 0.4947, 0.1937, 0.9476], ["Hf", 0.2989, 0.2369, 0.6988], ["O", 0.9051, 0.717, 0.8016], ["O", 0.0327, 0.5782, 0.5396], ["O", 0.0309, 0.7376, 0.5981], ["O", 0.0524, 0.9609, 0.7619], ["O", 0.6764, 0.489, 0.8602], ["O", 0.659, 0.637, 0.9686], ["O", 0.1371, 0.6404, 0.873], ["Hf", 0.0881, 0.1894, 0.9145], ["O", 0.1991, 0.3432, 0.9066], ["O", 0.7762, 0.4553, 0.94], ["O", 0.4646, 0.6825, 0.6449], ["Hf", 0.5949, 0.1047, 0.905], ["Hf", 0.7181, 0.841, 0.5784], ["Al", 0.0634, 0.2481, 0.5412], ["Hf", 0.3432, 0.8089, 0.663], ["O", 0.0813, 0.1593, 0.9806], ["O", 0.4537, 0.3996, 0.883], ["O", 0.416, 0.5008, 0.6011], ["O", 0.3951, 0.9036, 0.509], ["O", 0.9598, 0.3531, 0.5212], ["O", 0.7336, 0.2795, 0.5414], ["O", 0.343, 0.2968, 0.7596], ["O", 0.7243, 0.347, 0.6896], ["Hf", 0.2959, 0.9523, 0.7561], ["Hf", 0.34, 0.3597, 0.5761], ["O", 0.8841, 0.5453, 0.7299], ["O", 0.5718, 0.5851, 0.5251], ["O", 0.9308, 0.5795, 0.8938], ["O", 0.3604, 0.1772, 0.8592], ["O", 0.65, 0.7822, 0.7592], ["Hf", 0.8862, 0.6297, 0.5781], ["Hf", 0.5227, 0.8307, 0.883], ["O", 0.0472, 0.1807, 0.8399], ["O", 0.8815, 0.9005, 0.9721], ["O", 0.6795, 0.2593, 0.9018], ["O", 0.9145, 0.1277, 0.916], ["Hf", 0.7739, 0.0413, 0.6414], ["Al", 0.8309, 0.389, 0.5518], ["Hf", 0.0301, 0.7794, 0.7629], ["O", 0.2306, 0.8707, 0.7041], ["O", 0.6111, 0.1214, 0.4978], ["Hf", 0.448, 0.2036, 0.8057], ["O", 0.1959, 0.4685, 0.5964], ["O", 0.9989, 0.3454, 0.9273], ["O", 0.238, 0.004, 0.8181], ["O", 0.3684, 0.3533, 0.9782], ["Hf", 0.828, 0.9505, 0.9109], ["O", 0.0654, 0.7002, 0.703], ["O", 0.9837, 0.4358, 0.6674], ["Hf", 0.2504, 0.6971, 0.8267], ["Hf", 0.5742, 0.3259, 0.6513], ["O", 0.8887, 0.6443, 0.6453], ["O", 0.3655, 0.6374, 0.8733], ["Hf", 0.5557, 0.6153, 0.5952], ["O", 0.5344, 0.3599, 0.7966], ["Al", 0.4348, 0.903, 0.5661], ["O", 0.4606, 0.9908, 0.8985], ["O", 0.0243, 0.9598, 0.6682], ["O", 0.0707, 0.4273, 0.843], ["Hf", 0.3563, 0.2886, 0.9144], ["O", 0.3159, 0.7856, 0.7777], ["O", 0.8863, 0.8052, 0.7202], ["O", 0.4981, 0.2799, 0.5904], ["O", 0.3928, 0.4042, 0.5114]]}, "definitions": "The barrier for holes is the channel's valence edge less the insulator's, and that for electrons is the insulator's conduction edge less the channel's. By our own rule, the glass's valence edge passes over one filled level for every 20 anions, which in oxides usually puts it 0.2 to 0.7 eV under the highest, and with nitrogen can put it further. Its conduction edge passes over up to as many empty levels that are spread over fewer than ten atoms.", "run_times": ["r²SCAN and HSE06 on the channel's crystal in our DFT code (8 atoms): 322 s on 16 vCPUs (Intel Xeon).", "melt, quench and vibrations of the glass with PET-MAD, 6 runs (103 atoms): 2,058 to 2,235 s each on 4 vCPUs (AMD EPYC).", "r²SCAN relaxation of the glass in our DFT code, 6 runs (103 atoms): 117 to 565 s each on 16 vCPUs (AMD EPYC, Intel Xeon).", "levels of the glass in our DFT code, once with HSE06 and twice with dielectric-dependent PBE0, 6 runs (103 atoms): 446 to 1,844 s each on 16 vCPUs (AMD EPYC, Intel Xeon).", "melt and quench of the insulator on the channel with PET-MAD, 10 runs (230 atoms): 615 to 1,079 s each on 16 vCPUs (AMD EPYC, Intel Xeon).", "r²SCAN relaxation of the stack in our DFT code, 10 runs (230 atoms): 261 to 886 s each on 16 vCPUs (AMD EPYC, Intel Xeon)."]}